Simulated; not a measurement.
{"series": "Ions by the loss of F from TaF3X (X doubly bound), in the gas", "what_changes": "the ligand X", "about": "These values are gathered from the members' own records, and the series may have further members that aren't given here. A pair of members is compared in the methods that have both. The methods disagree on it if two put it in opposite orders, each by more than any stated margin, and it's otherwise too close to tell if one is within that margin. Signs are counted likewise. A percentage is null where the mean size is within the margin. Agreement between methods doesn't show that they're right.", "quantities": [{"quantity": "the threshold at 0 K of dissociative attachment, with the electron on what is lost, in eV", "methods_and_checks": ["A threshold is the least energy that an electron has to bring for the parts at rest, with no barrier or resonance calculated, and a negative one means that the step gives out energy. Single points in PySCF, in a triple-zeta basis with diffuse functions (quadruple zeta for CCSD(T)), on ωB97X-D3(BJ) structures, with a shared spin–orbit shift and, unless the value is vertical, zero-point energy. A member may never have been made. Each ion has the lowest form that any start reached. Other isomers weren't searched for, and may lie lower. Thresholds of attachment aren't checked against measurements."], "members": [{"member": "e⁻ + TaOF3 → TaOF2 + F⁻ (X = O)", "ωB97M-V": 3.2, "PBE0-D3(BJ)": 3.2, "r²SCAN-D4": 3.3, "B2GP-PLYP-D3(BJ)": 3.18, "CCSD(T)": 3.18}, {"member": "e⁻ + Ta(NEt)F3 → Ta(NEt)F2 + F⁻ (X = NEt, ethylimido)", "ωB97M-V": 3.14, "PBE0-D3(BJ)": 3.14, "r²SCAN-D4": 3.23, "B2GP-PLYP-D3(BJ)": 3.15, "CCSD(T)": 3.13}, {"member": "e⁻ + Ta(NtBu)F3 → Ta(NtBu)F2 + F⁻ (X = NtBu, tert-butylimido)", "ωB97M-V": 3.14, "PBE0-D3(BJ)": 3.15, "r²SCAN-D4": 3.24, "B2GP-PLYP-D3(BJ)": 3.15}], "agreement": {"margin": 0.05, "all methods": {"on_each_member's_sign": {"agree": 3, "disagree": 0}, "on_each_pair's_order": {"agree": 0, "disagree": 0, "too_close_to_tell": 3}}, "PBE0-D3(BJ) against ωB97M-V": {"on_each_member's_sign": {"agree": 3, "disagree": 0}, "on_each_pair's_order": {"agree": 1, "disagree": 0, "too_close_to_tell": 2}, "mean_difference": 0.00333, "mean_absolute_difference_as_percent_of_the_mean_size": 0.1, "mean_absolute_difference_in_changes_between_members_as_percent_of_their_mean_size": null}, "r²SCAN-D4 against ωB97M-V": {"on_each_member's_sign": {"agree": 3, "disagree": 0}, "on_each_pair's_order": {"agree": 2, "disagree": 0, "too_close_to_tell": 1}, "mean_difference": 0.0967, "mean_absolute_difference_as_percent_of_the_mean_size": 3.1, "mean_absolute_difference_in_changes_between_members_as_percent_of_their_mean_size": null}, "B2GP-PLYP-D3(BJ) against ωB97M-V": {"on_each_member's_sign": {"agree": 3, "disagree": 0}, "on_each_pair's_order": {"agree": 0, "disagree": 0, "too_close_to_tell": 3}, "mean_difference": 0.0, "mean_absolute_difference_as_percent_of_the_mean_size": 0.4, "mean_absolute_difference_in_changes_between_members_as_percent_of_their_mean_size": null}, "CCSD(T) against ωB97M-V": {"on_each_member's_sign": {"agree": 2, "disagree": 0}, "on_each_pair's_order": {"agree": 0, "disagree": 0, "too_close_to_tell": 1}, "mean_difference": -0.015, "mean_absolute_difference_as_percent_of_the_mean_size": 0.5, "mean_absolute_difference_in_changes_between_members_as_percent_of_their_mean_size": 16.7}}}, {"quantity": "the threshold at 0 K of dissociative ionisation, in eV", "methods_and_checks": ["A threshold is the least energy that an electron has to bring for the parts at rest, with no barrier or resonance calculated, and a negative one means that the step gives out energy. Single points in PySCF, in a triple-zeta basis with diffuse functions (quadruple zeta for CCSD(T)), on ωB97X-D3(BJ) structures, with a shared spin–orbit shift and, unless the value is vertical, zero-point energy. A member may never have been made. Each ion has the lowest form that any start reached. Other isomers weren't searched for, and may lie lower. The check that follows covers only the members that are marked as within it. On 16 measured thresholds of dissociative ionisation (of halomethanes, three hydrides and three carbonyls), ωB97M-V is off by a mean of 0.25 eV (2.1%), which passes the limit of 3% that was set beforehand, as do its trends."], "members": [{"member": "e⁻ + TaOF3 → TaOF2⁺ + F + 2 e⁻ (X = O)", "ωB97M-V": 15.54, "PBE0-D3(BJ)": 15.41, "r²SCAN-D4": 15.55, "B2GP-PLYP-D3(BJ)": 15.47, "CCSD(T)": 15.5}, {"member": "e⁻ + Ta(NEt)F3 → Ta(NEt)F2⁺ + F + 2 e⁻ (X = NEt, ethylimido)", "ωB97M-V": 14.45, "PBE0-D3(BJ)": 14.28, "r²SCAN-D4": 14.41, "B2GP-PLYP-D3(BJ)": 14.35, "CCSD(T)": 14.41}, {"member": "e⁻ + Ta(NtBu)F3 → Ta(NtBu)F2⁺ + F + 2 e⁻ (X = NtBu, tert-butylimido)", "ωB97M-V": 14.36, "PBE0-D3(BJ)": 14.18, "r²SCAN-D4": 14.32, "B2GP-PLYP-D3(BJ)": 14.25}], "agreement": {"margin": 0.05, "all methods": {"on_each_member's_sign": {"agree": 3, "disagree": 0}, "on_each_pair's_order": {"agree": 3, "disagree": 0}}, "PBE0-D3(BJ) against ωB97M-V": {"on_each_member's_sign": {"agree": 3, "disagree": 0}, "on_each_pair's_order": {"agree": 3, "disagree": 0}, "mean_difference": -0.16, "mean_absolute_difference_as_percent_of_the_mean_size": 1.1, "mean_absolute_difference_in_changes_between_members_as_percent_of_their_mean_size": 4.2}, "r²SCAN-D4 against ωB97M-V": {"on_each_member's_sign": {"agree": 3, "disagree": 0}, "on_each_pair's_order": {"agree": 3, "disagree": 0}, "mean_difference": -0.0233, "mean_absolute_difference_as_percent_of_the_mean_size": 0.2, "mean_absolute_difference_in_changes_between_members_as_percent_of_their_mean_size": 4.2}, "B2GP-PLYP-D3(BJ) against ωB97M-V": {"on_each_member's_sign": {"agree": 3, "disagree": 0}, "on_each_pair's_order": {"agree": 3, "disagree": 0}, "mean_difference": -0.0933, "mean_absolute_difference_as_percent_of_the_mean_size": 0.6, "mean_absolute_difference_in_changes_between_members_as_percent_of_their_mean_size": 3.4}, "CCSD(T) against ωB97M-V": {"on_each_member's_sign": {"agree": 2, "disagree": 0}, "on_each_pair's_order": {"agree": 1, "disagree": 0}, "mean_difference": -0.04, "mean_absolute_difference_as_percent_of_the_mean_size": 0.3, "mean_absolute_difference_in_changes_between_members_as_percent_of_their_mean_size": 0.0}}}, {"quantity": "the threshold at 0 K of dissociative attachment, with the electron on what remains, in eV", "methods_and_checks": ["A threshold is the least energy that an electron has to bring for the parts at rest, with no barrier or resonance calculated, and a negative one means that the step gives out energy. Single points in PySCF, in a triple-zeta basis with diffuse functions (quadruple zeta for CCSD(T)), on ωB97X-D3(BJ) structures, with a shared spin–orbit shift and, unless the value is vertical, zero-point energy. A member may never have been made. Each ion has the lowest form that any start reached. Other isomers weren't searched for, and may lie lower. Thresholds of attachment aren't checked against measurements."], "members": [{"member": "e⁻ + TaOF3 → TaOF2⁻ + F (X = O)", "ωB97M-V": 4.69, "PBE0-D3(BJ)": 4.72, "r²SCAN-D4": 4.98, "B2GP-PLYP-D3(BJ)": 4.74, "CCSD(T)": 4.63}, {"member": "e⁻ + Ta(NEt)F3 → Ta(NEt)F2⁻ + F (X = NEt, ethylimido)", "ωB97M-V": 5.07, "PBE0-D3(BJ)": 5.1, "r²SCAN-D4": 5.33, "B2GP-PLYP-D3(BJ)": 5.13, "CCSD(T)": 4.99}, {"member": "e⁻ + Ta(NtBu)F3 → Ta(NtBu)F2⁻ + F (X = NtBu, tert-butylimido)", "ωB97M-V": 5.01, "PBE0-D3(BJ)": 5.06, "r²SCAN-D4": 5.28, "B2GP-PLYP-D3(BJ)": 5.09}], "agreement": {"margin": 0.05, "all methods": {"on_each_member's_sign": {"agree": 3, "disagree": 0}, "on_each_pair's_order": {"agree": 2, "disagree": 0, "too_close_to_tell": 1}}, "PBE0-D3(BJ) against ωB97M-V": {"on_each_member's_sign": {"agree": 3, "disagree": 0}, "on_each_pair's_order": {"agree": 2, "disagree": 0, "too_close_to_tell": 1}, "mean_difference": 0.0367, "mean_absolute_difference_as_percent_of_the_mean_size": 0.7, "mean_absolute_difference_in_changes_between_members_as_percent_of_their_mean_size": 5.3}, "r²SCAN-D4 against ωB97M-V": {"on_each_member's_sign": {"agree": 3, "disagree": 0}, "on_each_pair's_order": {"agree": 2, "disagree": 0, "too_close_to_tell": 1}, "mean_difference": 0.273, "mean_absolute_difference_as_percent_of_the_mean_size": 5.6, "mean_absolute_difference_in_changes_between_members_as_percent_of_their_mean_size": 7.9}, "B2GP-PLYP-D3(BJ) against ωB97M-V": {"on_each_member's_sign": {"agree": 3, "disagree": 0}, "on_each_pair's_order": {"agree": 2, "disagree": 0, "too_close_to_tell": 1}, "mean_difference": 0.0633, "mean_absolute_difference_as_percent_of_the_mean_size": 1.3, "mean_absolute_difference_in_changes_between_members_as_percent_of_their_mean_size": 7.9}, "CCSD(T) against ωB97M-V": {"on_each_member's_sign": {"agree": 2, "disagree": 0}, "on_each_pair's_order": {"agree": 1, "disagree": 0}, "mean_difference": -0.07, "mean_absolute_difference_as_percent_of_the_mean_size": 1.4, "mean_absolute_difference_in_changes_between_members_as_percent_of_their_mean_size": 5.3}}}]}